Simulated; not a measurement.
{"formula": "ZnSnP2", "space_group": "I-42d", "property": "point defect", "of": {"defect": "Al on Zn's site"}, "method": {"name": "HSE06 supercell at one k-point, with the atoms held where r²SCAN left them after a search in PBEsol, and corrected for its size", "program": "VASP 6.6.1, with our DFT code for the band gap and the permittivities, and pydefect 0.10.1 for the correction", "known_error": "Twenty donors' levels were 0.13 eV from measured ones on average, but the eight deeper than 0.1 eV were 0.3 off and the worst 1.2."}, "notes": ["Charges from +1 to −1 were calculated, in a supercell of 48 atoms whose images lie 10.6 Å apart. There, at one mean-value k-point, away from Γ, VASP relaxed six defect structures with PBEsol, and then, with r²SCAN, the best at each charge that the defect held. A relaxation stops, often at its first step in the second functional, once it is predicted to gain under 4 meV more in the first or 8 meV in the second, and that gain is counted. One that runs out of steps may have up to 50 meV left. The size correction (after Kumagai and Oba) uses a static permittivity of 12.7 to 13.0 by axis.", "Only the nearest neighbours are listed, so longer bonds may be left out.", "A shallow level's depth isn't the hybrid's own, since the model takes its mass and permittivity from the study in r²SCAN.", "The remaining notes are on the crystal's structure and ground state.", "The gap in r²SCAN is typically 20 to 30% too narrow, by our tests."], "caution": "Some of these results are doubtful; see the notes after them.", "structure": {"cell": {"a": 5.65, "c": 11.325}, "sites": [["Zn", "4a", 0, 0, 0], ["Sn", "4b", 0, 0, 0.5], ["P", "8d", 0.2283, 0.25, 0.125]], "relaxed_in": "r²SCAN", "starting_structure": "a calculated one from the Materials Project"}, "values": {"host_band_gap_eV": 1.67, "stable_charges": [1, 0], "transition_levels": [{"charges": "+1/0", "above_valence_band_eV": 1.66, "below_conduction_band_eV": 0.01, "kind": "shallow donor"}]}, "ground_state": {"method": "r²SCAN", "program": "our DFT code", "energy_above_hull_meV_per_atom": 0, "magnetic_order": "none"}, "notes_on_the_results": {"notes": ["VASP then ran HSE06 on two of the defect's structures and on the perfect cell, with the atoms held. Those are the states that were stable in r²SCAN or might become so, and the hybrid hasn't tested any other charge. The valence-band top is the perfect cell's highest level, moved by r²SCAN's step from its k-point to the true top, and the gap of 1.7 eV is HSE06's by our DFT code. These values leave out spin–orbit coupling, which narrows the ground state's gap by 0.02 eV.", "As the Fermi level rises through the gap, the defect's charge goes from +1 to 0. (+1/0) is shallow: no deeper state of its electron was found, and a hydrogen-like model with a calculated band mass of 0.12 free-electron masses binds it by roughly 0.01 eV. No negative state was found to be stable in the gap.", "Counting from the valence-band top, the study from r²SCAN's energies, in the same gap, has (+1/0) shallow, about 0.01 eV from the conduction-band bottom by a hydrogen-like model.", "At a charge of +1, it has 4 P at 2.40 Å, where Zn had 4 P at 2.38 Å.", "In HSE06 some of the charge is in a band at a charge of 0, so that state is left out.", "At a charge of −1 the extra electrons spread widely from each of the search's usual starting structures that settled in PBEsol, whose conduction band lies too low. So two distorted starting structures were relaxed again at a k-point where that band lies 0.31 eV higher. None gave a settled structure with those electrons localised in the gap. A DX centre isn't ruled out.", "These further numbers aren't settled. A state at a charge of 0 isn't counted, since some of the charge is in a band. If it is counted, then by HSE06's own states, at +1 and 0, (+1/0) lies 0.16 eV inside the conduction band. The energy of so spread an electron depends on the cell. At its one k-point, the perfect crystal's lowest empty level lies 0.50 eV above the conduction-band bottom, and the electron gains up to 0.12 eV by exchange with itself."]}, "run_times": {"this_property": ["Our DFT code, r²SCAN single point (8 atoms, 75 k-points): 4 s on 4 vCPUs (AMD EPYC 9R45).", "Our DFT code, HSE06 single point with band energies (8 atoms, 75 k-points, bands at 2 k-points): 29 s on 16 vCPUs (AMD EPYC).", "Our DFT code, r²SCAN single point with band energies (8 atoms, 5×5×5 k-mesh, bands at 4 k-points): 10 s on 4 vCPUs (AMD EPYC).", "Our DFT code, r²SCAN DFPT Γ-point phonons, permittivity and Born charges with their ground state (8 atoms, 147 k-points, 8×8×8 k-mesh for the density and further k-points of its own for the field's response): 30 s on 16 vCPUs (AMD EPYC).", "pydefect, finite-size charge corrections, 6 runs: 2 to 3 s each on 4 vCPUs (AMD EPYC), summing to 13 s.", "Its runs, timed or not, include those on the perfect crystal, and the semilocal search for the defect's structures."]}}